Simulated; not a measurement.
{"formula": "Ra2CoNbO6", "space_group": "I4/mmm", "property": "altermagnetism and spin splitting", "method": {"name": "r²SCAN+U (U = 2.3 eV on Co)", "program": "dft", "known_error": "Its classing of a given order agreed with a second analysis for all 137 antiferromagnets in our tests, so it is as sure as the calculated order and structure."}, "notes": ["These values belong to the calculated collinear order, which may well not be the real one, and another order would have others.", "In the calculated order, spins are opposed in half of the Co–Co pairs at 5.78 Å and in half at 5.94 Å. The real crystal's pattern can be another.", "The values leave out spin–orbit coupling.", "The remaining notes are on the crystal's structure and ground state.", "Nearly all the compounds of Ra from which the hull is built are copies of like elements' compounds, so a missing competing phase is likelier than usual.", "In our tests on oxides, the gap in r²SCAN with a U missed measured ones by 0.5 eV on average, and was about as often too wide as too narrow.", "r²SCAN+U can choose the wrong magnetic order, or give one to a crystal that really has none.", "With a U, an order of the d orbitals can distort a crystal far more than it really does."], "values": {"is_altermagnet": false, "largest_spin_moment_within_a_sphere_μB": 2.93}, "structure": {"cell": {"a": 5.943, "c": 7.928}, "sites": [["Ra", "4d", 0, 0.5, 0.25], ["Co", "2a", 0, 0, 0], ["Nb", "2b", 0, 0, 0.5], ["O", "4e", 0, 0, 0.2379], ["O", "8h", 0.264, 0.264, 0]], "relaxed_in": "r²SCAN+U (U = 2.3 eV on Co)", "starting_structure": "a guess, made by putting other elements into another crystal's structure, with its cell estimated from like compounds, by learned potentials and a fit to DFT's volumes"}, "ground_state": {"method": "r²SCAN+U", "program": "dft", "energy_above_hull_meV_per_atom": 42, "magnetic_order": "antiferromagnetic", "kind_of_order_is_decided_in_this_method": false}, "notes_on_the_results": {"notes": ["It isn't an altermagnet, since a translation takes one spin's atoms to the other's, which makes the two spins' bands the same at every k-point. None of the orders that were searched is one.", "The remaining notes are on the crystal's structure and ground state.", "The crystal's relaxation began in space group Fm-3m with 10 atoms in the primitive cell, and didn't keep that symmetry."]}}